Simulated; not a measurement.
{"property": "capture of carriers at a defect's level", "host": "rutile TiO₂", "formula": "TiO2", "space_group": "P4_2/mnm", "defect": "Cu on a site of Ti", "symbol": "Cu_Ti", "level": "(-2/-3)", "series": ["Capture at the levels of Cu_Ti in rutile TiO₂", "Capture at the (-2/-3) level of Cu_Ti in rutile TiO₂, alone and with a neighbouring defect", "Capture at the (-2/-3) level of defects on a site of Ti in rutile TiO₂", "Capture at the (-2/-3) level of Cu on a cation's site, in several hosts"], "method": "Every value is calculated by DFT, and not measured, in our plane-wave PAW DFT code. Each is under its method's name: the screened hybrid HSE06; DD-r²SCAN, which is r²SCAN with a share of 1/ε∞ = 0.143 of unscreened exact exchange; the middle-range hybrid HISS; or plain r²SCAN, whose gap is too narrow. The cell has 144 sites, on r²SCAN's lattice, with one mean-value k-point and smooth cutoffs centred on 510 eV (HSE06 and HISS) and 540 eV (DD-r²SCAN and r²SCAN). Each charge's start came from a search of many sites, shapes and spins in r²SCAN and HSE06. HSE06 relaxed those starts. To find two states that a downhill path joins, one charge's structure is then given the other charge and relaxed. Each method relaxed both states at those spins, and followed each along the line through the minima, with closed shells kept unpolarised. Lower electronic states were searched for at both minima's structures, and not at the other points. The points take a looser SCF tolerance than the default, which moved a test's energy by under 0.2 meV. Where the carrier leaves its orbital on the defect, the difference of the two curves is extended as a straight line. Levels have Kumagai and Oba's correction (Phys. Rev. B 89, 195205), and count from that method's own band edges. The ions beyond the cell are added, as a second vibration that a point charge displaces, to the relaxation energies, Huang–Rhys factors, light, barriers and cross-sections. Cross-sections follow Alkauskas, Yan and Van de Walle (Phys. Rev. B 90, 075202), on each method's anharmonic curves. All take HSE06's electron–phonon coupling with the bands within 26 meV of the edge, uncorrected for the cell's charge, and a point charge's Sommerfeld factor at HSE06's harmonic mean mass. That analysis is by our own code. There is no spin–orbit coupling, dispersion term, vibrational entropy or narrowing of the gap by vibrations.", "lab_check": {"result": "This kind missed most of the marks that were set before it was compared with measurements. Only its levels passed. The figures are HSE06's, mostly for Si, Ge and GaN, and no gate oxide or silicon nitride was checked.", "levels": "Passed in HSE06 and DD-r²SCAN, and missed in the other two. 55 of 57 were found, and missed by 0.13 eV on average (10% of the gap), and by up to 0.67. DD-r²SCAN's missed by 0.13, HISS's by 0.18 and r²SCAN's by 0.28. Differences within a host missed by 0.14 eV, which is 90% of their mean size, though those over 0.2 eV had the right sign in 93% of pairs. The only three in oxides (Ga₂O₃ and ZnO) were all about 0.4 eV too shallow (34 to 71% of their depth). HSE06's gaps of GaN and AlN are 8% too narrow, and the other hybrids' 5 to 16% too wide. Oxides' gaps may be further off.", "relaxation_energies": "Missed. 20 were too large by 0.17 eV on average (53% of the measured mean), as an offset and not a factor, and the other hybrids' were larger still. In GaN about 0.07 eV of that comes from how the measured ones are defined. Changes within a host were good to 28%, and those over 0.1 eV had the right sign in 96% of pairs. Ten phonon energies were 37% too low, largely as they leave out the ions beyond the cell.", "light": "Missed. All 16 energies were too low, by 0.45 eV on average (17%; DD-r²SCAN's missed by 12% and HISS's by 11%) and by up to 1.3 in ZnO, though changes over 0.2 eV within a host all had the right sign. Ten widths in GaN were within 11% on average, but their order was unreliable.", "cross_sections": "Missed badly. 30 of 44 got a value. The 16 that release under three times their relaxation energy were off by a median factor of 10, and by up to 10⁵. The other 14 were off by a median factor of about 6,000, and by up to 10¹⁰ or more, nearly all too low, as were all 7 at attractive centres.", "barriers": "Missed. The cross-sections' own had a value for only 11, which missed by 0.02 eV on average, or as much as their size. Of the 16 classical barriers on the curves, 8 were under 0.1 eV, and the rest were 0.12 to 2.3 eV. So a high barrier or a small cross-section here doesn't show that the real capture is slow."}, "known_error": "A random sample, of 69 levels of 25 defects, was repeated in HSE06 in a cell about twice as large, at one k-point. In gaps over 2 eV the levels moved by 0.3% of the gap on average, the relaxation energies by 1.5% of their mean and the barriers by 5% of theirs. In narrower gaps those were 1.3%, 7% and 27%, the last mostly in a few cases. Cross-sections typically moved under twofold, but at worst by over 10⁵ (in Ge). By the later, fuller set of those repeats, about one in nine distances between the minima, and one in seven Huang–Rhys factors, moved by 10% or more. Searching 26 crossings in all coordinates changed their barriers by about 20% of their mean, and lowered 5 by over 0.1 eV. In a small cell, VASP's HSE06 repeated 172 sums of the two relaxation energies to 0.3% of their mean in the wider gaps, and to 0.5% in the narrower. In one more it ended in another electronic state, and was 55% higher. A barrier that rests on an extended curve is rough. Searching 47 defects again, with three times the random moves, found a state that was over 0.1 eV lower at 5 of their 154 stable charges (3%), all in oxides.", "definitions": "Q is the mass-weighted distance along the straight line from the higher charge's minimum (x = 0) to the lower's (x = 1). A charge's relaxation energy is its energy at the other's structure above its own minimum. Its phonon energy is from the cell's curvature along Q about that minimum, and its Huang–Rhys factor counts the phonons in its relaxation. A barrier on the curves is the least classical energy at which the two states meet, with the carrier at its band's edge. Tunnelling or a crossing off the line can make a real activation energy far lower, and a repulsive centre's field adds to it. Marcus's is (released − λ)²/4λ, for the mean relaxation energy λ, where the two are within twofold. A capture is inverted if it releases more than the final charge's relaxation energy. Light's energies are vertical ones, between the level and that band's edge. They're given where they lie in the gap and both charges keep the carrier on the defect, and don't show that it glows. A width is at half height, for a Gaussian. It takes one vibration along the line for all those in the cell, and so is narrower than they would give wherever soft and stiff ones both take part. A cross-section is for direct capture by many phonons alone, into one final structure, and is the coefficient over √(3kT/m), with the density-of-states mass. It leaves out capture through excited or hydrogen-like states, other vibrations, Auger capture and light, so a real one can be far larger. The carrier is taken to be in its band, though many oxides trap holes by themselves. A host's atom between the sites, with an empty site beside it, has sometimes just swung aside by about 1 Å, with its bonds whole. A small v is a vacancy.", "notes_with_values_in_HSE06_unless_they_name_another_method": ["This host has a very soft polar vibration, so its values depend more than most on the cell and the lattice.", "In this host HSE06 traps a hole with no defect, about 0.23 eV from its band's edge, and an electron about 0.21 eV from its own. So a defect binds one only by as much as its level is deeper than that.", "Some of these results are doubtful; see the notes after them."], "band_gap_eV": {"HSE06": 3.42, "DD-r²SCAN": 3.47, "HISS": 4.16, "r²SCAN": 2.22}, "level_above_valence_band_eV": {"HSE06": 2.88, "DD-r²SCAN": 2.91, "HISS": 3.6, "r²SCAN": 1.74}, "distance_between_the_minima_u½Å": {"HSE06": 2.5, "DD-r²SCAN": 2.08, "HISS": 1.87, "r²SCAN": 1.34}, "longest_move_of_an_atom_Å": {"HSE06": 0.19, "DD-r²SCAN": 0.17, "HISS": 0.19, "r²SCAN": 0.12}, "part_of_each_relaxation_energy_from_ions_beyond_the_cell_eV": 0.26, "states": [{"charge": -2, "net_spin_μB": 1, "structure_in_HSE06": "One Cu lies on a 6-fold site of Ti, with 6 O at 1.97 to 2.10 Å.", "relaxation_energy_eV": {"HSE06": 0.75, "DD-r²SCAN": 0.72, "HISS": 0.86, "r²SCAN": 0.62}, "phonon_energy_meV": {"HSE06": 29, "DD-r²SCAN": 32, "HISS": 42, "r²SCAN": 43}, "Huang_Rhys_factor": {"HSE06": 20.0, "DD-r²SCAN": 17.0, "HISS": 17.0, "r²SCAN": 11.0}}, {"charge": -3, "net_spin_μB": 0, "structure_in_HSE06": "One Cu lies on a 6-fold site of Ti, with 6 O at 2.06 to 2.15 Å.", "relaxation_energy_eV": {"HSE06": 0.73, "DD-r²SCAN": 0.66, "HISS": 0.83, "r²SCAN": 0.6}, "phonon_energy_meV": {"HSE06": 25, "DD-r²SCAN": 28, "HISS": 36, "r²SCAN": 39}, "Huang_Rhys_factor": {"HSE06": 22.0, "DD-r²SCAN": 17.0, "HISS": 19.0, "r²SCAN": 11.0}}], "electron_capture": {"reaction": "Cu_Ti(-2) + e⁻ → Cu_Ti(-3)", "centre": "repulsive", "energy_released_eV": {"HSE06": 0.54, "DD-r²SCAN": 0.56, "HISS": 0.56, "r²SCAN": 0.48}, "barrier_on_the_curves_eV": {"HSE06": 0.01, "DD-r²SCAN": 0.0, "HISS": 0.03, "r²SCAN": 0.01}, "Marcus's_barrier_eV": {"HSE06": 0.01, "DD-r²SCAN": 0.01, "HISS": 0.02, "r²SCAN": 0.01}, "absorbed_light_that_frees_the_carrier_eV": {"HSE06": 1.29, "DD-r²SCAN": 1.29, "HISS": 1.42, "r²SCAN": 1.09}, "doubts_on_the_cross_section": "The coupling along the line is very weak, as it is where symmetry forbids it, so other vibrations, or a band just past the edge, may carry the capture. The coupling was taken at a minimum beyond the stretch over which the curves follow one orbital, so it may be another orbital's.", "direct_multiphonon_cross_section_at_300_K_cm²": {"HSE06": 3.7e-17, "DD-r²SCAN": 3.8e-17, "HISS": 1.3e-17, "r²SCAN": 1.4e-17}, "its_range_among_the_hybrids_in_decades": 0.5, "in_HSE06": {"coupling_eV_per_u½Å": 0.0024, "coupling_taken_at": "Cu_Ti(-3)", "Sommerfeld_factor_at_300_K": 0.77, "coefficient_at_300_K_cm³_per_s": 4.6e-10, "cross_section_cm²": {"150 K": 5.1e-17, "450 K": 2.9e-17}, "its_activation_energy_near_300_K_eV": -0.01}}, "hole_capture": {"reaction": "Cu_Ti(-3) + h⁺ → Cu_Ti(-2)", "centre": "attractive", "energy_released_eV": {"HSE06": 2.88, "DD-r²SCAN": 2.91, "HISS": 3.6, "r²SCAN": 1.74}, "barrier_rests_on_an_extended_curve_in": "HSE06, DD-r²SCAN, HISS and r²SCAN", "Marcus's_barrier_eV": {"HSE06": 1.55, "DD-r²SCAN": 1.79, "HISS": 2.23, "r²SCAN": 0.53}, "emitted_light_eV": {"HSE06": 2.13, "DD-r²SCAN": 2.19, "HISS": 2.73, "r²SCAN": 1.12}, "its_width_at_0_K_eV": {"DD-r²SCAN": 0.46, "r²SCAN": 0.45}, "doubts_on_the_cross_section": "In HSE06 the capture releases over three times its relaxation energy, where one vibration gives far too little, and other routes usually take over. The coupling along the line is very weak, as it is where symmetry forbids it, so other vibrations, or a band just past the edge, may carry the capture. The coupling was taken at a minimum beyond the stretch over which the curves follow one orbital, so it may be another orbital's. An attractive centre often captures much faster through its hydrogen-like states.", "direct_multiphonon_cross_section_at_300_K_cm²": {"HSE06": "under 1e-24", "DD-r²SCAN": "under 1e-24", "HISS": "under 1e-24", "r²SCAN": 1.9e-24}, "in_HSE06": {"coupling_eV_per_u½Å": 0.0001, "coupling_taken_at": "Cu_Ti(-3)", "Sommerfeld_factor_at_300_K": 1.9}}, "agreement_between_methods": {"the_level_lies": {"in the gap's upper half": "HSE06, DD-r²SCAN, HISS and r²SCAN"}, "the_lower_barrier_on_the_curves_is": {"the electron's": "HSE06, DD-r²SCAN, HISS and r²SCAN"}, "the_electron's_capture_is": {"not inverted": "HSE06, DD-r²SCAN, HISS and r²SCAN"}, "the_hole's_capture_is": {"inverted": "HSE06, DD-r²SCAN, HISS and r²SCAN"}, "range_of_λ_among_the_hybrids_as_percent_of_its_mean": 21}, "atoms_in_HSE06": {"orbital_that_takes_the_carrier": "By Löwdin's projections at x = 0.5 and one k-point, which can make like atoms differ, it has 72% on Cu1 (mostly d), and 1% on the half of the atoms that is furthest from the defect.", "bonds_and_near_distances_that_change_most_Å_from_-2_to_-3": ["O1–Cu1 1.970 → 2.151", "O2–Cu1 1.971 → 2.151", "Ti1–O2 1.936 → 1.836", "Ti2–O7 2.006 → 1.906", "O8–Ti3 2.004 → 1.909", "Ti1–O9 1.948 → 2.042"], "columns": "atom | place at x = 0, in Å from the defect's middle | move to x = 1, in Å | moments at x = 0 and 1, in μB | Bader charges likewise", "nearest_atoms": ["Cu1 | 0.00 0.00 0.00 | -0.01 0.01 0.00 | 0.77 0.00 | 1.36 0.93", "O1 | -0.90 0.90 -1.51 | -0.08 0.08 -0.15 | 0.06 0.00 | -1.19 -1.15", "O2 | 0.90 -0.90 1.51 | 0.07 -0.07 0.14 | 0.06 0.00 | -1.19 -1.15", "O3 | -1.47 -1.47 0.00 | 0.01 0.02 0.00 | 0.01 0.00 | -1.15 -1.14", "O4 | 1.48 1.48 0.00 | -0.02 -0.01 0.00 | 0.01 0.00 | -1.15 -1.14", "O5 | 0.96 -0.96 -1.60 | 0.01 -0.01 -0.05 | 0.03 0.00 | -1.17 -1.15", "O6 | -0.96 0.96 1.60 | -0.02 0.01 0.05 | 0.03 0.00 | -1.17 -1.15", "Ti1 | -0.03 0.08 2.90 | 0.05 -0.07 -0.02 | -0.01 0.00 | 2.44 2.43", "O7 | 1.40 -3.19 2.96 | 0.03 -0.04 0.02 | 0.00 0.00 | -1.24 -1.24", "O8 | -3.19 1.40 -2.96 | -0.05 0.03 -0.03 | 0.00 0.00 | -1.24 -1.24", "O9 | -0.89 0.90 4.44 | -0.01 0.01 0.02 | 0.00 0.00 | -1.23 -1.24", "Ti2 | -0.03 -4.60 2.96 | 0.06 0.06 0.00 | 0.00 0.00 | 2.45 2.44", "Ti3 | -4.61 -0.02 -2.96 | 0.05 0.07 0.00 | 0.00 0.00 | 2.45 2.44", "Ti4 | 4.56 -4.55 2.91 | 0.06 -0.07 0.00 | 0.00 0.00 | 2.44 2.44"]}, "curves_in_HSE06": {"columns": "x | Q in u½Å | the cell's energy in eV above its own minimum, of Cu_Ti(-2) | of Cu_Ti(-3). Brackets mark a point that the curve leaves out, as one charge's electrons are changing their state there or before it, and a dash one that wasn't obtained.", "points": ["-0.91 | -2.28 | 0.637 | 1.864", "-0.49 | -1.22 | 0.165 | 1.081", "0.00 | 0.00 | 0.000 | 0.473", "0.25 | 0.62 | 0.038 | 0.264", "0.50 | 1.25 | 0.145 | 0.117", "0.75 | 1.87 | 0.314 | 0.029", "1.00 | 2.50 | (0.492) | 0.000", "1.55 | 3.86 | (0.970) | 0.145", "2.10 | 5.25 | (1.793) | 0.621", "2.62 | 6.55 | (2.934) | 1.429", "3.13 | 7.82 | (4.470) | 2.635"]}, "host_crystal": {"primitive_cell_Å": ["0.0000 0.0000 2.9532", "4.5962 0.0000 0.0000", "0.0000 4.5962 0.0000"], "supercell_matrix": [[3, 0, 2], [-3, 2, 0], [-3, 0, 2]], "nearest_image_Å": 12.8, "means_over_directions_in_r²SCAN": {"optical_permittivity": 7.0, "static_permittivity": 562.0, "mean_longitudinal_optical_phonon_meV": 95}, "masses_of_one_band_and_valley_in_HSE06": {"electron": {"density_of_states": 0.89, "harmonic_mean": 0.84}, "hole": {"density_of_states": 2.6, "harmonic_mean": 2.6}}}, "notes_on_the_results": {"notes_with_values_in_HSE06_unless_they_name_another_method": ["At the other charge's structure Cu_Ti(-3) has a lower electronic state than the one whose values are given: by 0.05 eV in DD-r²SCAN (net spin 0 μB).", "In HSE06 and HISS the carrier changes its orbital on the defect between the minima. The curves keep to one orbital, so barriers beyond that change are less sure."]}, "run_times": ["HSE06 relaxation and search for lower electronic states in our DFT code, 3 runs (144 atoms): 31 to 64 s each on one H100.", "HSE06 in our DFT code: both charges' relaxations, the points of both curves, and the searches for lower electronic states (144 atoms): 261 s on one H100.", "HSE06 relaxation of the perfect supercell, and band edges in the primitive cell, in our DFT code (144 atoms): 18 s on one H200.", "HSE06 electron–phonon couplings with the band edges in our DFT code (144 atoms): 71 s on one H100.", "DD-r²SCAN in our DFT code: both charges' relaxations, the points of both curves, and the searches for lower electronic states (144 atoms): 292 s on one H100.", "DD-r²SCAN relaxation of the perfect supercell, and band edges in the primitive cell, in our DFT code (144 atoms): 30 s on one H200.", "HISS in our DFT code: both charges' relaxations, the points of both curves, and the searches for lower electronic states (144 atoms): 450 s on one H100.", "HISS relaxation of the perfect supercell, and band edges in the primitive cell, in our DFT code (144 atoms): 29 s on one H100.", "r²SCAN in our DFT code: both charges' relaxations, the points of both curves, and the searches for lower electronic states (144 atoms): 1,386 s on 32 vCPUs (AMD EPYC 9755).", "r²SCAN relaxation of the perfect supercell, and band edges in the primitive cell, in our DFT code (144 atoms): 14 s on 32 vCPUs (AMD EPYC)."]}